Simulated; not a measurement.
{"material": "amorphous SiO₂/largely crystalline HfO₂ with an oxide layer of 75% Sr and 25% Lu", "family": "dipole layers between amorphous silica and largely crystalline hafnia", "design": {"dopant": "Sr", "codopant": "Lu", "share": 25}, "added_cations_1e14_per_cm2": {"Lu": 1.81, "Sr": 5.44}, "method": "Learned potentials made this structure. NEP89 quenched the two films, and PET-MAD relaxed them, and then, with every mass set to 25 u, melted the middle of the stack at 5000 K, held it at 3200 K for 4.5 ps, cooled it to 1400 K in 9 ps and then to 100 K, and relaxed it. r²SCAN at 500 eV (PAW, Γ point, dipole correction) then relaxed it for up to 12 steps, towards 0.12 eV/Å. Atoms tagged 0 stayed where the potentials put them, and those tagged 2 moved as one body. The undoped stacks' and crystalline oxides' values were calculated beforehand in the DFT code, with the same PAW files. A threshold shift is the vacuum step of a blank, which is the same stack with a layer of HfO₂, less this stack's.", "check_against_measurements": "This method missed its check: for six elements, differences between mean shifts were 0.32 V off, where 0.25 was allowed and predicting no change gives 0.44. That supports a large change's direction, and not its size. The other quantities are unchecked. No measured shift was compared for Lu. Measured with Sr alone, in other stacks: the most negative of five caps of unknown dose (Kirsch et al., Applied Physics Letters, 2008), whose shifts were 0.25 to 0.6 V in size (Sivasubramani et al., VLSI Symposium 2007).", "limits": "There is no silicon channel, gate metal or fixed charge, and the layer was put at the interface by hand. The potentials have no explicit long-range electrostatics. PET-MAD's energies favour large dipoles more than r²SCAN's do, so it probably exaggerates differences between layers. The slab's free faces can set its gap. The melt's height is fixed by an assumed volume for each oxide, which the added thickness mostly repeats.", "note": "This is one small glass. Its step scatters from glass to glass by 0.6 to 1.2 V, depending on the layer, so only the mean of many is a prediction. A state's shares are as the DFT code divides it among the atoms, and another division would give other shares.", "zero_of_the_shifts": "The blank only adds HfO₂ to HfO₂, which should shift nothing, yet its vacuum step lies 0.26 ± 0.05 V from that of the stack with no layer, for an unknown cause. So the zero of these shifts is unsure by about that much, and those from the blank were mostly more negative than the measured ones.", "threshold_shift_of_all_cells_V": {"mean": -1.041, "standard_error": 0.085, "cells": 128, "mean_from_the_stack_with_no_layer": -0.776}, "r2SCAN": {"vacuum_step_hafnia_less_silica_eV": -0.398, "slab_gap_eV": 4.201, "highest_filled_state_shares": {"Si": 0.04, "O": 0.94, "Hf": 0.0, "Sr": 0.02, "Lu": 0.01}, "lowest_empty_state_shares": {"Si": 0.18, "O": 0.66, "Hf": 0.03, "Sr": 0.12, "Lu": 0.01}, "threshold_shift_V": -1.624, "largest_force_left_eV_per_angstrom": 0.632, "dopants": {"Lu": {"effective_coordination_number": 4.51, "oxygen_bond_angstrom": 2.169, "share_of_its_oxygens_on_Si": 0.7, "share_of_its_oxygens_on_Hf": 0.5}, "Sr": {"effective_coordination_number": 5.06, "oxygen_bond_angstrom": 2.505, "share_of_its_oxygens_on_Si": 0.67, "share_of_its_oxygens_on_Hf": 0.41}}, "Si_O_Si_bridges": 39, "oxygens_on_one_Si": 18, "O_O_bonds": 0}, "structure_from_the_learned_potentials": {"cell_angstrom": [10.5, 10.5, 29.0], "elements": "Si O Si O Si O Si Si O O O Si O Si O O O Si O O O O Si O Si O O O O Si O O O O O O Si Si Si Si Si O O O O O Si O O O O O O O O O Si O O O Si Si O O O Si O Si O O Si Si O O Hf Hf O O Hf O Hf O O O O Hf Hf O Hf O Hf O O Hf O O O O O Hf O Hf O O O O Hf O O O O Hf O O Hf O O Hf Hf O O Hf O Hf Hf O Hf O O O Hf O O O Hf O O O O O O Hf Hf O O O Sr Sr O O O Sr O Sr O O Lu Sr Sr Lu O", "tags": "01010000111111011111110110011001001011101000011110000010000101001101001012122112212112211222111221112121111122121111221112221212122122122212122211111111111111111", "positions_angstrom": [[3.743, 9.258, 7.193], [4.963, 3.742, 10.757], [0.996, 9.025, 6.352], [4.976, 1.029, 10.712], [5.669, 6.847, 7.359], [3.729, 0.395, 7.407], [1.188, 6.043, 6.032], [9.689, 3.949, 5.801], [7.258, 7.089, 14.1], [8.836, 10.191, 15.218], [7.302, 4.554, 14.761], [8.734, 1.009, 9.259], [1.462, 7.141, 9.932], [2.221, 3.291, 11.487], [6.398, 7.084, 8.784], [1.921, 9.474, 13.15], [0.392, 1.026, 16.393], [8.59, 9.098, 11.195], [0.174, 4.858, 9.926], [8.721, 9.979, 9.822], [7.194, 5.244, 10.542], [0.627, 3.162, 11.621], [3.985, 4.706, 6.154], [9.332, 2.531, 13.28], [9.939, 10.142, 16.361], [5.349, 4.508, 5.228], [6.988, 3.467, 7.062], [9.06, 1.946, 10.541], [0.32, 0.692, 12.069], [10.188, 5.199, 8.466], [9.614, 4.097, 7.428], [10.042, 8.8, 11.852], [8.946, 6.193, 8.751], [3.477, 3.138, 6.392], [2.467, 4.898, 11.052], [4.702, 2.614, 8.474], [6.2, 4.417, 11.566], [5.508, 0.557, 15.859], [4.412, 2.365, 10.032], [4.295, 1.884, 7.089], [6.346, 5.773, 14.346], [2.595, 9.152, 6.044], [4.532, 5.652, 7.404], [8.241, 4.316, 5.095], [0.747, 9.041, 7.962], [2.794, 2.406, 10.26], [1.122, 5.831, 10.859], [7.963, 7.662, 10.729], [0.186, 8.727, 16.53], [8.18, 1.117, 6.057], [0.695, 7.567, 5.685], [9.844, 1.242, 8.067], [0.072, 10.287, 5.863], [0.232, 5.026, 5.215], [1.677, 9.612, 10.485], [2.716, 5.594, 5.628], [6.854, 4.629, 5.91], [5.634, 1.477, 6.277], [7.288, 1.22, 8.468], [5.626, 5.455, 12.75], [9.772, 1.103, 6.415], [9.989, 2.048, 11.926], [5.046, 8.304, 6.856], [3.22, 8.6, 8.586], [7.009, 3.296, 12.289], [7.658, 6.511, 9.655], [6.85, 6.189, 6.42], [1.697, 8.578, 9.239], [0.929, 5.877, 7.643], [10.278, 2.436, 5.617], [0.897, 9.719, 11.945], [7.044, 1.832, 6.972], [4.307, 10.459, 18.434], [3.064, 3.064, 21.892], [0.307, 1.344, 18.517], [1.816, 6.556, 23.478], [5.919, 4.81, 23.902], [9.368, 4.626, 20.214], [2.818, 10.097, 19.805], [0.669, 4.806, 23.905], [1.816, 3.058, 23.478], [4.248, 1.541, 20.329], [8.314, 3.057, 21.892], [3.86, 2.976, 18.059], [9.208, 10.406, 17.905], [9.728, 8.306, 22.374], [7.066, 3.058, 23.479], [9.655, 6.433, 18.211], [2.804, 3.202, 19.809], [0.671, 8.306, 23.898], [4.478, 8.31, 22.374], [5.593, 10.06, 22.088], [4.161, 4.796, 20.29], [3.344, 6.376, 16.398], [2.59, 7.257, 14.744], [0.671, 1.308, 23.901], [8.313, 6.561, 21.892], [7.069, 1.118, 19.697], [3.584, 8.492, 16.628], [3.227, 9.121, 14.658], [3.112, 4.812, 23.85], [5.092, 8.674, 18.042], [0.342, 6.554, 22.088], [3.899, 0.774, 15.484], [4.304, 8.354, 20.134], [2.703, 4.532, 15.746], [5.478, 1.978, 18.766], [6.943, 8.627, 18.938], [0.344, 3.058, 22.088], [3.062, 10.057, 21.89], [9.566, 1.228, 20.2], [9.728, 4.806, 22.375], [6.409, 0.812, 14.54], [6.603, 3.653, 19.114], [8.245, 9.935, 19.673], [1.286, 10.051, 18.486], [8.363, 1.312, 23.85], [1.815, 10.056, 23.475], [0.428, 8.06, 18.438], [1.369, 3.096, 18.042], [1.802, 6.415, 17.946], [9.729, 1.309, 22.374], [5.92, 1.308, 23.904], [7.064, 6.559, 23.477], [8.251, 2.881, 19.811], [3.113, 8.308, 23.849], [3.109, 6.519, 19.734], [3.112, 1.31, 23.843], [1.612, 4.885, 19.984], [8.36, 4.809, 23.847], [4.478, 4.81, 22.375], [9.602, 8.488, 20.082], [8.364, 8.309, 23.85], [8.312, 10.06, 21.893], [0.139, 4.778, 18.625], [5.592, 3.059, 22.09], [3.063, 6.559, 21.892], [5.921, 8.311, 23.901], [5.03, 6.025, 15.266], [0.34, 10.057, 22.088], [4.519, 6.655, 18.173], [4.48, 1.308, 22.373], [7.066, 10.059, 23.479], [5.592, 6.56, 22.087], [4.826, 9.107, 13.555], [1.762, 1.437, 19.984], [8.221, 2.324, 15.367], [5.216, 9.233, 11.142], [5.956, 9.544, 16.312], [1.849, 8.15, 19.909], [9.391, 3.048, 18.151], [3.097, 5.438, 13.39], [6.078, 1.662, 16.887], [7.47, 6.298, 19.576], [2.97, 3.051, 12.882], [7.466, 9.675, 12.187], [7.14, 9.19, 14.295], [5.13, 1.925, 12.969], [8.998, 4.941, 12.905], [2.647, 2.599, 16.36], [0.549, 6.097, 12.297]]}, "structure_after_r2SCAN": {"cell_angstrom": [10.5, 10.5, 29.0], "elements": "Si O Si O Si O Si Si O O O Si O Si O O O Si O O O O Si O Si O O O O Si O O O O O O Si Si Si Si Si O O O O O Si O O O O O O O O O Si O O O Si Si O O O Si O Si O O Si Si O O Hf Hf O O Hf O Hf O O O O Hf Hf O Hf O Hf O O Hf O O O O O Hf O Hf O O O O Hf O O O O Hf O O Hf O O Hf Hf O O Hf O Hf Hf O Hf O O O Hf O O O Hf O O O O O O Hf Hf O O O Sr Sr O O O Sr O Sr O O Lu Sr Sr Lu O", "tags": "01010000111111011111110110011001001011101000011110000010000101001101001012122112212112211222111221112121111122121111221112221212122122122212122211111111111111111", "positions_angstrom": [[3.743, 9.258, 7.193], [5.242, 3.714, 10.701], [0.996, 9.025, 6.352], [5.461, 0.946, 10.573], [5.669, 6.847, 7.359], [3.729, 0.395, 7.407], [1.188, 6.043, 6.032], [9.689, 3.949, 5.801], [7.29, 7.415, 13.861], [9.034, 10.564, 15.009], [7.574, 5.0, 14.644], [8.722, 1.042, 9.237], [1.59, 7.156, 9.9], [2.377, 3.209, 11.398], [6.398, 7.084, 8.784], [1.778, 9.822, 13.136], [0.631, 1.38, 16.198], [8.622, 9.146, 11.164], [0.194, 4.929, 9.945], [8.803, 10.02, 9.807], [7.383, 5.208, 10.654], [0.885, 2.788, 11.003], [3.985, 4.706, 6.154], [9.59, 3.213, 12.845], [10.152, 10.524, 16.153], [5.349, 4.508, 5.228], [6.988, 3.467, 7.062], [8.939, 2.125, 10.404], [-0.134, 0.728, 12.048], [10.188, 5.199, 8.466], [9.614, 4.097, 7.428], [10.043, 8.748, 11.86], [8.946, 6.193, 8.751], [3.477, 3.138, 6.392], [2.616, 4.767, 10.81], [4.702, 2.614, 8.474], [6.356, 4.357, 11.692], [5.585, 0.793, 15.722], [4.785, 2.282, 10.034], [4.295, 1.884, 7.089], [6.468, 6.061, 14.208], [2.595, 9.152, 6.044], [4.532, 5.652, 7.404], [8.241, 4.316, 5.095], [0.747, 9.041, 7.962], [3.25, 2.132, 10.557], [1.329, 5.788, 10.75], [7.96, 7.704, 10.705], [0.413, 9.103, 16.272], [8.18, 1.117, 6.057], [0.695, 7.567, 5.685], [9.844, 1.242, 8.067], [0.072, 10.287, 5.863], [0.232, 5.026, 5.215], [1.535, 9.699, 10.465], [2.716, 5.594, 5.628], [6.854, 4.629, 5.91], [5.634, 1.477, 6.277], [7.288, 1.22, 8.468], [5.768, 5.574, 12.676], [9.772, 1.103, 6.415], [10.015, 2.27, 11.657], [5.046, 8.304, 6.856], [3.22, 8.6, 8.586], [6.838, 3.174, 12.606], [7.668, 6.486, 9.682], [6.85, 6.189, 6.42], [1.698, 8.63, 9.253], [0.929, 5.877, 7.643], [10.278, 2.436, 5.617], [0.749, 9.888, 11.927], [7.044, 1.832, 6.972], [4.443, 10.754, 18.228], [3.218, 3.402, 21.684], [0.464, 1.693, 18.351], [1.969, 6.894, 23.27], [6.072, 5.148, 23.694], [9.51, 4.986, 20.009], [2.968, 10.44, 19.605], [0.823, 5.145, 23.697], [1.97, 3.396, 23.27], [4.415, 1.881, 20.104], [8.467, 3.396, 21.684], [3.986, 3.248, 17.827], [9.404, 10.716, 17.686], [9.881, 8.644, 22.166], [7.219, 3.396, 23.271], [9.809, 6.786, 17.976], [2.963, 3.53, 19.6], [0.825, 8.645, 23.691], [4.632, 8.648, 22.166], [5.746, 10.398, 21.881], [4.313, 5.115, 20.076], [3.467, 6.636, 16.252], [2.686, 7.449, 14.556], [0.825, 1.647, 23.693], [8.466, 6.899, 21.684], [7.229, 1.453, 19.454], [3.687, 8.746, 16.459], [3.168, 9.338, 14.55], [3.266, 5.15, 23.642], [5.218, 8.954, 17.905], [0.495, 6.893, 21.881], [3.979, 1.002, 15.341], [4.45, 8.681, 19.937], [2.805, 4.806, 15.592], [5.643, 2.332, 18.538], [7.088, 8.969, 18.741], [0.497, 3.397, 21.88], [3.216, 10.396, 21.683], [9.709, 1.559, 19.998], [9.882, 5.144, 22.167], [6.423, 0.971, 14.341], [6.758, 3.994, 18.897], [8.399, 10.277, 19.466], [1.449, 10.398, 18.289], [8.516, 1.65, 23.642], [1.968, 10.395, 23.268], [0.582, 8.415, 18.224], [1.523, 3.438, 17.881], [1.929, 6.721, 17.751], [9.882, 1.647, 22.166], [6.074, 1.646, 23.696], [7.218, 6.897, 23.269], [8.403, 3.222, 19.604], [3.267, 8.646, 23.641], [3.236, 6.828, 19.55], [3.266, 1.648, 23.636], [1.759, 5.218, 19.798], [8.513, 5.148, 23.639], [4.632, 5.148, 22.167], [9.757, 8.828, 19.861], [8.517, 8.647, 23.642], [8.466, 10.398, 21.685], [0.287, 5.125, 18.426], [5.746, 3.397, 21.882], [3.217, 6.897, 21.684], [6.075, 8.649, 23.693], [5.17, 6.272, 15.138], [0.493, 10.396, 21.88], [4.656, 6.941, 17.999], [4.634, 1.646, 22.165], [7.22, 10.397, 23.271], [5.746, 6.899, 21.879], [4.695, 9.413, 13.352], [1.904, 1.772, 19.807], [8.129, 2.672, 14.707], [5.405, 9.137, 11.077], [6.09, 9.793, 16.167], [1.998, 8.484, 19.682], [9.567, 3.388, 17.985], [3.247, 5.549, 13.266], [6.197, 1.947, 16.656], [7.65, 6.633, 19.349], [2.842, 3.172, 12.937], [7.53, 9.777, 12.132], [7.327, 9.494, 14.265], [4.789, 1.666, 12.873], [9.237, 5.695, 12.931], [2.695, 2.843, 16.16], [0.936, 6.087, 12.24]]}, "run_times": ["melt and quench of 2 cells with the learned potential PET-MAD, 64 runs (161 atoms): 2,335 to 5,266 s each on 4 vCPUs (AMD EPYC, Intel Xeon).", "r²SCAN relaxation, 128 runs (161 atoms): 110 to 1,275 s each on 16 vCPUs (AMD EPYC, Intel Xeon).", "HSE06 single point, 4 runs (161 atoms): 382 to 676 s each on 16 vCPUs (AMD EPYC)."]}